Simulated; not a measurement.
{"formula": "La2IrAl8", "space_group": "P4/mmm", "property": "Mössbauer parameters", "of": {"nucleus": "193Ir"}, "method": {"name": "r²SCAN", "program": "dft", "known_error": "In our tests its isomer shifts missed 7 measured ones by 0.12 mm/s on average, of a range of 2.5, but none was in an alloy."}, "notes": ["The parameters are for atoms at rest. They are calculated with harder PAW data than usual. Velocities are for the γ ray of 73 keV.", "The isomer shift is against Ir metal, from the density at the nucleus by a straight line that is fitted to the measured shifts of 7 sites. So few sites make the known error itself unsure, and five of them are complex ions, which we calculated in salts of our own choice. We have compared this nucleus's splitting with measurement in only one oxide, where they agreed.", "Spin–orbit coupling is left out, which can move the gradients at and beside Ir. In our tests it moved some heavy elements' by next to nothing, and Bi's in Bi₂Se₃ by over half."], "caution": "Some of these results are doubtful; see the notes after them.", "structure": {"cell": {"a": 4.386, "c": 11.588}, "sites": [["La", "2g", 0, 0, 0.3053], ["Ir", "1a", 0, 0, 0], ["Al", "2e", 0, 0.5, 0.5], ["Al", "2h", 0.5, 0.5, 0.2987], ["Al", "4i", 0, 0.5, 0.1145]], "relaxed_in": "r²SCAN", "starting_structure": "a guess, made by putting other elements into another crystal's structure, and relaxing or resizing it with learned potentials"}, "values": {"sites": {"Ir": {"isomer_shift_mm_per_s": 0.57, "quadrupole_splitting_mm_per_s": null}}}, "ground_state": {"method": "r²SCAN", "program": "dft", "energy_above_hull_meV_per_atom": 115, "magnetic_order": "none"}, "notes_on_the_results": {"notes": ["At Ir the quadrupole splitting comes out as 0.43 mm/s in size. That isn't given as a value, since a coarser mesh of k-points changes it by 0.13 mm/s."]}, "run_times": {"this_property": ["r²SCAN single point with electric field gradients (11 atoms, 800 k-points, 800 eV cutoff): 67 s on 16 vCPUs (Intel Xeon).", "r²SCAN single point with electric field gradients (11 atoms, 384 k-points, 800 eV cutoff): 77 s on 4 vCPUs (Intel Xeon).", "Together these used 23 vCPU-minutes."]}}